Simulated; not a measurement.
{"formula": "Ba2ZnAl4Si3", "space_group": "P-4m2", "property": "relaxed structure and formation energy", "method": {"name": "r²SCAN", "program": "dft", "known_error": "On alloys and other crystals with few anions or none in our tests, it missed measured formation enthalpies by 0.05 eV per atom and volumes by 1.5% on average. Its competing phases and elements may have used any of our builds. Put on one zero, their energies agreed within 0.13 meV per atom in nine of ten, but about one magnetic run in fifty ended in another state."}, "notes": ["A learned potential took the relaxation's first steps, and DFT finished it. No distortion of lower symmetry was looked for, except any that an order of spins or orbitals brings, so the crystal may be unstable against one.", "The hull is built from a list of measured and predicted phases of these elements, in the same method. Most of those were relaxed by a learned potential and then loosely by DFT, which in a few left the potential's cell as it was.", "The states at the Fermi level are averaged over about 0.1 eV.", "A label such as Al1 counts that element's sites, in the structure's order.", "The formation energy is relative to bcc Ba, hcp Zn, fcc Al and diamond Si.", "Our list of phases has no other structure of this formula, so none was compared."], "structure": {"cell": {"a": 4.596, "c": 10.339}, "sites": [["Ba", "2g", 0, 0.5, 0.243], ["Zn", "1a", 0, 0, 0], ["Al", "1c", 0.5, 0.5, 0.5], ["Al", "1d", 0, 0, 0.5], ["Al", "2g", 0, 0.5, 0.878], ["Si", "1b", 0.5, 0.5, 0], ["Si", "2g", 0, 0.5, 0.6216]], "relaxed_in": "r²SCAN", "before_relaxation": {"source": "a calculated one from the Alexandria database", "space_group": "P-4m2", "cell": {"a": 4.611, "c": 10.387}, "sites": [["Ba", "2g", 0, 0.5, 0.2444], ["Zn", "1a", 0, 0, 0], ["Al", "1c", 0.5, 0.5, 0.5], ["Al", "1d", 0, 0, 0.5], ["Al", "2g", 0, 0.5, 0.8768], ["Si", "1b", 0.5, 0.5, 0], ["Si", "2g", 0, 0.5, 0.6207]]}}, "values": {"formation_energy_eV_per_atom": -0.279, "energy_above_hull_meV_per_atom": 73, "cohesive_energy_eV_per_atom": 3.67, "band_gap_eV": 0.0, "states_at_fermi_level_per_eV_per_atom": 0.25, "unenhanced_sommerfeld_coefficient_mJ_per_K2_per_mol_of_atoms": 0.59, "density_g_per_cm3": 4.05, "volume_Å3_per_atom": 21.84, "magnetic_order": "none", "dimensions_of_bonding": 3, "is_polar": false, "nearest_neighbours_Å": {"Al–Si": 2.62, "Zn–Al": 2.62, "Ba–Zn": 3.41}, "neighbours": {"Ba": "2 Zn at 3.41 Å, 6 Si (2 at 3.41 and 4 at 3.54 Å) and 8 Al (4 at 3.48 and 4 at 3.51 Å) [1 more Si at 3.91 Å]", "Zn": "4 Al at 2.62 Å, 4 Si at 3.25 Å and 4 Ba at 3.41 Å", "Al1 and Al2": "4 Si at 2.62 Å, 4 Al at 3.25 Å and 4 Ba at 3.51 Å", "Al3": "2 Zn at 2.62 Å, 3 Si (2 at 2.62 and 1 at 2.65 Å) and 4 Ba at 3.48 Å", "Si1": "4 Al at 2.62 Å, 4 Zn at 3.25 Å and 4 Ba at 3.41 Å", "Si2": "5 Al (4 at 2.62 and 1 at 2.65 Å) and 4 Ba at 3.54 Å [1 more Ba at 3.91 Å]"}, "lowest_mixture_of_other_formulas": [{"formula": "BaAl2Si2", "space_group": "Pnma", "share_of_atoms": 0.672, "formation_energy_eV_per_atom": -0.369, "structure_is_from": "the Materials Project"}, {"formula": "BaAl4", "space_group": "I4/mmm", "share_of_atoms": 0.138, "formation_energy_eV_per_atom": -0.28, "structure_is_from": "the Materials Project"}, {"formula": "BaZn13", "space_group": "Fm-3c", "share_of_atoms": 0.097, "formation_energy_eV_per_atom": -0.216, "structure_is_from": "the Materials Project"}, {"formula": "Ba3ZnAl2Si3", "space_group": "P-62m", "share_of_atoms": 0.093, "formation_energy_eV_per_atom": -0.477, "structure_is_from": "our own calculations"}], "energy_above_that_mixture_meV_per_atom": 73}, "notes_on_the_results": {"notes": ["No moments survive from a start with parallel spins.", "Its electrons could fill whole bands, but these overlap the next by at least 1.52 eV."]}, "run_times": {"relaxation_and_ground_state": ["The learned potential PET-MAD, first guess at the structure, which DFT may not use (10 atoms): 24 s on 4 vCPUs (Intel Xeon).", "r²SCAN single point, 4 runs (10 atoms): from 9 s (144 k-points, light settings) to 15 s (144 k-points, spin-polarised, light settings) on 4 vCPUs (AMD EPYC), summing to 47 s.", "r²SCAN relaxation (10 atoms, 192 k-points, 5 steps): 9 s on 16 vCPUs (AMD EPYC).", "r²SCAN single point with band energies (10 atoms, 196 k-points, bands at 121 k-points): 8 s on 16 vCPUs (AMD EPYC).", "Together these used 9.3 vCPU-minutes."]}}